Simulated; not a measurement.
{"formula": "ZrP5", "space_group": "P2_1/m", "property": "orbital make-up of the electronic states", "method": {"name": "r²SCAN, with Löwdin's projections of the states", "program": "our DFT code", "known_error": "In our tests on 61 crystals, our DFT code and VASP agreed within 0.05 eV on a centre and 1 point on a share nine times in ten, but another choice of orbitals often changes a share by 10 to 60% of itself, and typically moves a centre by 0.1 eV, or by 0.3 for an early metal's d and 0.7 for a metal's p."}, "notes": ["Our DFT code projects the states on free atoms' orbitals, made orthogonal by Löwdin's method, and our own script averages over energy, so counts and shares are approximate.", "A shell's centre is the mean energy of the middle 80% of its filled states, over all its element's atoms, and its marks are the means around their 10% and 90% points. Its count includes its share of the bonds, so a formally empty shell has one too.", "Energies are from the Fermi level, and states are counted down to −17 eV. A shell may have gaps between its marks, so its centre is a mean and needn't be a level. Weight in a distant band can pull a mark far out, and the centre too.", "Densities of states are of both spins, and are converged to about 5%, except beside narrow peaks and in dips. Those at the Fermi level are averaged over about 0.1 eV, so beside a steep edge they take in its tail.", "The rest of the states lies in shells that aren't named, such as most elements' outer s, or in no orbital, as between the atoms. Most metals' empty p shells aren't projected on, so their neighbours' counts and shares take in part of that weight."], "caution": "The crystal's structure or ground state is in some doubt; see the notes after the results.", "values": {"filled_shells": {"Zr 4d": {"electrons_per_atom": 3.0, "centre_eV": -3.0, "lower_mark_eV": -8.0, "upper_mark_eV": -0.3}, "P 3p": {"electrons_per_atom": 3.4, "centre_eV": -4.83, "lower_mark_eV": -10.8, "upper_mark_eV": -2.0}}, "states_at_the_fermi_level_per_eV_per_atom": 0.24, "mean_states_per_eV_per_atom_in_ranges_from_the_fermi_level": {"−1.5 to 0 eV": 0.12, "−0.3 to 0 eV": 0.3, "0 to 0.3 eV": 0.23, "0 to 1.5 eV": 0.4}, "shares_at_the_fermi_level_percent": {"Zr 4d": 56, "P 3p": 29, "the rest": 16}, "states_at_the_fermi_level_per_eV_per_atom_of_its_element": {"Zr 4d": 0.81, "P 3p": 0.082}}, "structure": {"cell": {"a": 4.757, "b": 9.08, "c": 5.142, "beta": 101.65}, "sites": [["Zr", "2e", 0.0113, 0.25, 0.1618], ["P", "2e", 0.7483, 0.25, 0.617], ["P", "4f", 0.2736, 0.0266, 0.9091], ["P", "4f", 0.3808, 0.0982, 0.5366]], "relaxed_in": "r²SCAN", "starting_structure": "a calculated one from the Alexandria database"}, "ground_state": {"method": "r²SCAN", "program": "our DFT code", "energy_above_hull_meV_per_atom": 82, "magnetic_order": "antiferromagnetic"}, "notes_on_the_results": {"notes": ["Within 1.5 eV of the Fermi level the density of states, per eV and atom and averaged over about 0.1 eV, is highest (0.57) at +1.25 eV. Unaveraged, it is under 0.002, as in a gap or a very light band, from about −1.15 to −0.85 eV.", "The remaining notes are on the crystal's structure and ground state.", "Only some starts reach its moments, and DFT often gives such a metal moments that the real one lacks, so this one's may not be real."]}, "run_times": {"this_property": ["Our DFT code, r²SCAN single point with density of states (24 atoms, 112 k-points, 728-point k-mesh for the density of states, spin-polarised): 1.8 min on 16 vCPUs (AMD EPYC)."]}}